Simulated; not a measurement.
{"formula": "ZnSiF6", "space_group": "R-3", "property": "Raman spectrum", "method": {"name": "harmonic modes at Γ, from force constants, Born charges and Raman tensors by perturbation theory in r²SCAN, with Placzek's formula for a powder's areas at 532 nm and 300 K, off resonance", "program": "The DFT code, with our own scripts for the modes, their symmetries and their areas", "known_error": "In our tests on 40 insulators, half of 110 measured Raman lines were met within 1.4%, and nine in ten within 7%; the line of largest area was the one that is measured strongest in 8 of 10 crystals (whose spectra we took from memory), and no efficiency was set against a measured one."}, "notes": ["Strongest means of largest area. Widths aren't calculated, and a narrow line may stand taller.", "Only a few kinds of bond are examined in naming a mode's motion, so it may also stretch others.", "The remaining notes are on the crystal's structure and ground state.", "The gap of a halide in r²SCAN is typically 25 to 35% too narrow, by our tests."], "values": {"lines_allowed_by_symmetry": 6, "strongest_line_cm-1": 202, "strongest_line_percent_of_area": 54, "strongest_line_efficiency_1e-9_per_cm_per_sr": 20, "total_efficiency_1e-9_per_cm_per_sr": 37, "lines": [{"frequency_cm-1": 131, "symmetry": "Eg", "area_percent_of_strongest": 2, "kinetic_energy_and_motion": "F 100%; turns SiF₆ groups"}, {"frequency_cm-1": 202, "symmetry": "Ag", "area_percent_of_strongest": 100, "kinetic_energy_and_motion": "F 100%; turns SiF₆ groups"}, {"frequency_cm-1": 394, "symmetry": "Ag", "area_percent_of_strongest": 3, "kinetic_energy_and_motion": "F 100%; bends SiF₆ groups"}, {"frequency_cm-1": 407, "symmetry": "Eg", "area_percent_of_strongest": 6, "kinetic_energy_and_motion": "F 100%; bends SiF₆ groups"}, {"frequency_cm-1": 468, "symmetry": "Eg", "area_percent_of_strongest": 32, "kinetic_energy_and_motion": "F 100%; stretches Si–F antisymmetrically"}, {"frequency_cm-1": 708, "symmetry": "Ag", "area_percent_of_strongest": 41, "kinetic_energy_and_motion": "F 100%; stretches Si–F symmetrically"}], "optical_modes_by_where_symmetry_allows_them": {"Raman": "3Ag + 3Eg", "infrared": "4Au + 4Eu"}, "mean_electronic_permittivity": 2.09}, "structure": {"cell": {"a": 4.873, "c": 12.89}, "sites": [["Zn", "3a", 0, 0, 0], ["Si", "3b", 0, 0, 0.5], ["F", "18f", 0.0342, 0.4015, 0.2424]], "relaxed_in": "r²SCAN", "starting_structure": "a calculated one, made by putting other elements into a structure from the Materials Project or the Crystallography Open Database and relaxing it with the learned potential PET-OMat"}, "ground_state": {"method": "r²SCAN", "program": "dft", "energy_above_hull_meV_per_atom": 0, "magnetic_order": "none"}, "notes_on_the_results": {"notes": ["In the vibration at 202 cm⁻¹, with the largest move of an atom taken as 0.1 Å, the first-order changes of length include +0.05 Å for Zn–F (2.02 Å long).", "A separate calculation of its harmonic spectrum, by frozen waves, found no imaginary mode at its own wavevectors."]}, "run_times": {"this_property": ["r²SCAN DFPT Γ-point phonons, permittivity and Born charges with their ground state (8 atoms, 100 k-points, further k-points of its own for the field's response): 12 s on 16 vCPUs (AMD EPYC).", "r²SCAN DFPT Raman tensors and χ⁽²⁾ with their ground state (8 atoms, 4×4×4 k-mesh, further k-points of its own for the field's response): 13 s on 16 vCPUs (Intel Xeon).", "Together these used 6.7 vCPU-minutes."]}}